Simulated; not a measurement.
{"material": "ZrO2 with Gd on 3.12% of the cation sites and Nb on 3.12% of the cation sites, stress-free", "wanted": "its permittivity, stiffness and piezoelectric constants", "series": ["Fluorite oxides with 1 Gd on cation sites and 1 Nb on cation sites, in a cell of 32 formula units, stress-free: the host changes", "ZrO2 with 1 X on cation sites and 1 Nb on cation sites, in a cell of 32 formula units, stress-free: the element X changes", "ZrO2 with n Gd on cation sites and n Nb on cation sites, in a cell of 32 formula units, stress-free: the number n changes"], "method": "Plane-wave PAW DFT in our DFT code, at 0 K, in a neutral periodic cell of 32 formula units, Zr30GdNbO64, with a smooth cutoff centred at 570 eV (510 in HSE06). Structures were searched with the learned potential PET-MAD, and relaxed on the forces of r²SCAN+rVV10. The cations are in one fixed quasi-random arrangement. The search for the tetragonal phase leans against forms in which Hf and Zr lose their eighth bond, so such a form can lie lower. The cell's edges are relaxed and its angles held, but for the monoclinic one. The 4f shell of Gd is held in the core. Values in r²SCAN, PBEsol, LDA and HSE06 are each relaxed again in that functional, on its own lattice. Gaps are between the last filled and the first empty level on four k-points that include Γ, after a search for lower electronic states. Optical permittivities and Born charges are by perturbation theory, on k-points that our DFT code refines. The ions' harmonic response, the stiffness and the Berry phases are by finite differences on the k-point (¼, ¼, ¼), and in HSE06 on those four points.", "definitions": "Permittivities are relative and at fixed strain, stiffnesses are at fixed field, and piezoelectric constants are the proper ones. All are those of one domain, with no part from moving walls, hopping defects or a change of phase. Axes 1, 2 and 3 are x, y and z, which lie along or near each cell's a, b and c. In the polar phase a is the long axis, and c points along the polarisation as counted from the fluorite structure. The tetragonal phase has a cell like the fluorite's, and its fourfold axis is that of its largest shift, which is usually a. d33f is along c, with the plane across it clamped. A mean is a third of the trace. The effective polar frequency is that at which one vibration with all the Born charges' strength would give the ions' part of the permittivity. The shifts are means along axis 3, for a field or a strain along it, and linearity is tested only there. Coordinations are Hoppe's effective ones.", "known_errors": ["Mean errors of r²SCAN+rVV10 against measurements at room temperature, with marks that were set beforehand: monoclinic and polar fluorites' static permittivity, 17% on 4 values (mark 25%); bulk yttria-stabilised zirconia's static permittivity, 21% on 4 values (mark 20%) and 44% on 1 change with doping, which misses; doped tetragonal and cubic films' static permittivity, 41% on 6 values (mark 25%), which misses; yttria-stabilised zirconia's optical permittivity, 9% on 1 value (mark 10%).", "For HfO2 and its alloys alone, the sizes were off by these amounts: static permittivity −31 to +145% (8 values).", "For ZrO2 and its alloys alone, the sizes were off by these amounts: static permittivity −11 to +27% (6 values); optical permittivity +9% (1 value).", "Laboratories differ by up to about half on these permittivities. Stiffnesses, piezoelectric constants, strained films and uncompensated vacancies weren't checked against measurements.", "Against denser k-meshes, in one or two doped cells, the semilocal permittivities, stiffnesses and e33 moved by 0.2% at most, and the shears' e by under 2%, but the one k-point splits tetragonal HfO2's two equal principal values by up to 6%.", "In 16 polar cells VASP, along our DFT code's patterns of shifts, differed on average by 2.9% in the ions' part of ε33, 3.7% in e33 and 0.6% in C33.", "In 3 doped hafnias, the standard deviation between two or three quasi-random arrangements was 0 to 2% in the monoclinic phase's mean static permittivity, 1 to 5% in the polar one's, 18 to 39% in the tetragonal one's and 7 to 43% in e33.", "In 5 doped zirconias, the standard deviation between two or three quasi-random arrangements was 0 to 1% in the monoclinic phase's mean static permittivity, 1 to 10% in the polar one's, 2 to 7% in the tetragonal one's and 3 to 32% in e33."], "phases": {"polar orthorhombic (Pca2₁)": {"mean_static_permittivity": {"r²SCAN+rVV10": 25.7, "r²SCAN": 26.6, "PBEsol": 27.0, "LDA": 25.0, "HSE06": 25.5}, "static_permittivity_11_22_33": {"r²SCAN+rVV10": [21.9, 27.6, 27.5], "r²SCAN": [22.3, 28.8, 28.6], "PBEsol": [23.1, 29.6, 28.2], "LDA": [21.7, 27.4, 26.1], "HSE06": [21.4, 27.7, 27.6]}, "mean_optical_permittivity": {"r²SCAN+rVV10": 5.09, "r²SCAN": 5.06, "PBEsol": 5.55, "LDA": 5.53, "HSE06": 4.7}, "e33_C_per_m2": {"r²SCAN+rVV10": -1.74, "r²SCAN": -1.58, "PBEsol": -1.62, "LDA": -1.83, "HSE06": -1.5}, "e31_C_per_m2": {"r²SCAN+rVV10": -1.87, "r²SCAN": -2.19, "PBEsol": -1.73, "LDA": -1.32, "HSE06": -2.29}, "e32_C_per_m2": {"r²SCAN+rVV10": -1.97, "r²SCAN": -1.98, "PBEsol": -1.84, "LDA": -1.74, "HSE06": -1.88}, "e15_C_per_m2": {"r²SCAN+rVV10": -0.27, "r²SCAN": -0.33, "PBEsol": -0.27, "LDA": -0.19, "HSE06": -0.36}, "e24_C_per_m2": {"r²SCAN+rVV10": 0.77, "r²SCAN": 0.78, "PBEsol": 0.81, "LDA": 0.81, "HSE06": 0.68}, "d33_pm_per_V": {"r²SCAN+rVV10": -2.8, "r²SCAN": -2.0, "PBEsol": -2.6, "LDA": -3.7, "HSE06": -1.7}, "d31_pm_per_V": {"r²SCAN+rVV10": -3.1, "r²SCAN": -4.8, "PBEsol": -2.9, "LDA": -1.0, "HSE06": -5.5}, "d32_pm_per_V": {"r²SCAN+rVV10": -3.1, "r²SCAN": -2.9, "PBEsol": -3.0, "LDA": -2.8, "HSE06": -2.5}, "d15_pm_per_V": {"r²SCAN+rVV10": -3.1, "r²SCAN": -4.1, "PBEsol": -3.3, "LDA": -2.1, "HSE06": -4.5}, "d24_pm_per_V": {"r²SCAN+rVV10": 8.9, "r²SCAN": 9.3, "PBEsol": 10.2, "LDA": 9.5, "HSE06": 7.8}, "d33f_pm_per_V": {"r²SCAN+rVV10": -4.78, "r²SCAN": -4.25, "PBEsol": -4.56, "LDA": -5.04, "HSE06": -3.88}, "C11_C22_C33_GPa": {"r²SCAN+rVV10": [362, 381, 365], "r²SCAN": [336, 380, 371], "PBEsol": [353, 369, 355], "LDA": [393, 388, 364], "HSE06": [330, 395, 387]}, "C23_C13_C12_GPa": {"r²SCAN+rVV10": [124, 106, 141], "r²SCAN": [124, 97, 129], "PBEsol": [124, 109, 141], "LDA": [132, 126, 163], "HSE06": [128, 94, 126]}, "C44_C55_C66_GPa": {"r²SCAN+rVV10": [86, 87, 124], "r²SCAN": [84, 80, 118], "PBEsol": [80, 82, 118], "LDA": [85, 92, 128], "HSE06": [87, 79, 118]}, "Hill_bulk_and_shear_moduli_GPa": {"r²SCAN+rVV10": [205, 107], "r²SCAN": [198, 103], "PBEsol": [202, 101], "LDA": [220, 108], "HSE06": [200, 105]}, "gap_eV": {"r²SCAN+rVV10": 3.57, "r²SCAN": 3.58, "PBEsol": 3.15, "LDA": 3.16, "HSE06": 4.78}, "lattice_constants_A": {"r²SCAN+rVV10": [5.278, 5.067, 5.09], "r²SCAN": [5.294, 5.079, 5.105], "PBEsol": [5.263, 5.057, 5.078], "LDA": [5.218, 5.023, 5.038], "HSE06": [5.277, 5.064, 5.091]}, "what_explains_them_in_r²SCAN+rVV10": {"volume_per_cation_site_A3": 34.03, "density_g_per_cm3": 6.115, "by_element": {"Gd": {"coordination": 6.8, "bond_A": 2.291, "bader_charge_e": 2.21, "mean_born_charge_e": 4.1, "shift_against_O_pm_per_MV_per_cm": 1.04, "shift_against_O_pm_per_percent_of_strain": -2.01}, "Zr": {"coordination": 6.7, "bond_A": 2.146, "bader_charge_e": 2.69, "mean_born_charge_e": 5.38, "shift_against_O_pm_per_MV_per_cm": 0.91, "shift_against_O_pm_per_percent_of_strain": -1.24}, "Nb": {"coordination": 6.4, "bond_A": 2.044, "bader_charge_e": 2.88, "mean_born_charge_e": 6.26, "shift_against_O_pm_per_MV_per_cm": 0.87, "shift_against_O_pm_per_percent_of_strain": -1.14}, "O": {"coordination": 3.4, "bond_A": 2.143, "bader_charge_e": -1.34, "mean_born_charge_e": -2.69}}, "largest_shear_stress_that_the_held_shape_leaves_GPa": 0.2, "anions'_mean_polar_shift_A": 0.287, "effective_polar_frequency_per_cm": 302, "ions'_part_of_the_permittivity_33": {"linear": 22.5, "between fields of ±1 MV/cm": 22.5}, "with_the_ions_clamped": {"e33_C_per_m2": 0.66, "C33_GPa": 420}, "ions'_part_of_e33_C_per_m2": {"linear": -2.4, "between strains of ±0.5%": -2.41}}}, "tetragonal (P4₂/nmc)": {"mean_static_permittivity": {"r²SCAN+rVV10": 48.4, "r²SCAN": 56.0, "PBEsol": 51.6, "LDA": 39.9, "HSE06": 52.6}, "static_permittivity's_principal_values": {"r²SCAN+rVV10": [18.9, 60.8, 65.6], "r²SCAN": [18.7, 71.5, 77.8], "PBEsol": [20.4, 63.9, 70.3], "LDA": [21.4, 46.2, 52.0], "HSE06": [19.1, 66.7, 71.9]}, "mean_optical_permittivity": {"r²SCAN+rVV10": 5.11, "r²SCAN": 5.08, "PBEsol": 5.59, "LDA": 5.61, "HSE06": 4.74}, "Hill_bulk_and_shear_moduli_GPa": {"r²SCAN+rVV10": [191, 71]}, "gap_eV": {"r²SCAN+rVV10": 3.88, "r²SCAN": 3.89, "PBEsol": 3.45, "LDA": 3.41, "HSE06": 5.12}, "lattice_constants_A": {"r²SCAN+rVV10": [5.211, 5.093, 5.088], "r²SCAN": [5.237, 5.103, 5.099], "PBEsol": [5.187, 5.081, 5.075], "LDA": [5.115, 5.044, 5.037], "HSE06": [5.214, 5.086, 5.082]}, "share_of_Hf_and_Zr_with_eight_bonds_of_those_that_vacancies_allow": {"r²SCAN+rVV10": 1.0, "r²SCAN": 1.0, "PBEsol": 1.0, "LDA": 1.0, "HSE06": 1.0}, "what_explains_them_in_r²SCAN+rVV10": {"volume_per_cation_site_A3": 33.75, "density_g_per_cm3": 6.166, "by_element": {"Gd": {"coordination": 7.7, "bond_A": 2.326, "bader_charge_e": 2.22, "mean_born_charge_e": 4.08, "shift_against_O_pm_per_MV_per_cm": 1.82}, "Zr": {"coordination": 6.6, "bond_A": 2.154, "bader_charge_e": 2.7, "mean_born_charge_e": 5.46, "shift_against_O_pm_per_MV_per_cm": 2.36}, "Nb": {"coordination": 4.2, "bond_A": 1.918, "bader_charge_e": 2.84, "mean_born_charge_e": 6.06, "shift_against_O_pm_per_MV_per_cm": 3.08}, "O": {"coordination": 3.3, "bond_A": 2.149, "bader_charge_e": -1.34, "mean_born_charge_e": -2.72}}, "anions'_mean_tetragonal_shift_along_a_b_c_A": [0.26, 0.05, 0.01], "effective_polar_frequency_per_cm": 210, "ions'_part_of_the_permittivity_33": {"linear": 59.7, "between fields of ±1 MV/cm": 59.6}}}, "monoclinic (P2₁/c)": {"mean_static_permittivity": {"r²SCAN+rVV10": 20.3, "r²SCAN": 20.6, "PBEsol": 21.1, "LDA": 19.9, "HSE06": 19.8}, "static_permittivity's_principal_values": {"r²SCAN+rVV10": [16.4, 21.4, 23.1], "r²SCAN": [16.8, 21.6, 23.4], "PBEsol": [17.1, 22.1, 24.2], "LDA": [16.1, 20.8, 22.8], "HSE06": [16.4, 20.5, 22.3]}, "mean_optical_permittivity": {"r²SCAN+rVV10": 4.93, "r²SCAN": 4.89, "PBEsol": 5.34, "LDA": 5.34, "HSE06": 4.54}, "Hill_bulk_and_shear_moduli_GPa": {"r²SCAN+rVV10": [163, 92]}, "gap_eV": {"r²SCAN+rVV10": 3.53, "r²SCAN": 3.47, "PBEsol": 3.07, "LDA": 3.13, "HSE06": 4.63}, "lattice_constants_A": {"r²SCAN+rVV10": [5.288, 5.132, 5.239], "r²SCAN": [5.334, 5.159, 5.232], "PBEsol": [5.298, 5.133, 5.217], "LDA": [5.239, 5.089, 5.189], "HSE06": [5.331, 5.157, 5.202]}, "what_explains_them_in_r²SCAN+rVV10": {"angles_deg": [90.0, 90.0, 99.0], "volume_per_cation_site_A3": 35.1, "density_g_per_cm3": 5.929, "by_element": {"Gd": {"coordination": 6.8, "bond_A": 2.282, "bader_charge_e": 2.2, "mean_born_charge_e": 4.02, "shift_against_O_pm_per_MV_per_cm": 0.49}, "Zr": {"coordination": 6.7, "bond_A": 2.143, "bader_charge_e": 2.68, "mean_born_charge_e": 5.32, "shift_against_O_pm_per_MV_per_cm": 0.58}, "Nb": {"coordination": 6.4, "bond_A": 2.044, "bader_charge_e": 2.87, "mean_born_charge_e": 6.25, "shift_against_O_pm_per_MV_per_cm": 0.66}, "O": {"coordination": 3.4, "bond_A": 2.142, "bader_charge_e": -1.34, "mean_born_charge_e": -2.65}}, "largest_shear_stress_that_the_held_shape_leaves_GPa": 0.3, "effective_polar_frequency_per_cm": 344, "ions'_part_of_the_permittivity_33": {"linear": 16.3, "between fields of ±1 MV/cm": 16.3}}}}, "changes": {"from": "ZrO2, stress-free", "the polar phase's mean static permittivity": {"r²SCAN+rVV10": 0.7, "r²SCAN": 0.8, "PBEsol": 0.6, "LDA": 0.5, "HSE06": 0.7, "methods_agree_on_the_sign": "yes"}, "the polar phase's e33, in C/m²": {"r²SCAN+rVV10": -0.08, "r²SCAN": -0.1, "PBEsol": -0.06, "LDA": -0.05, "HSE06": -0.09, "methods_agree_on_the_sign": "yes"}, "the polar phase's d33 with its plane clamped, in pm/V": {"r²SCAN+rVV10": -0.35, "r²SCAN": -0.35, "PBEsol": -0.27, "LDA": -0.28, "HSE06": -0.32, "methods_agree_on_the_sign": "yes"}, "the tetragonal phase's mean static permittivity": {"r²SCAN+rVV10": -0.3, "r²SCAN": -0.8, "PBEsol": 0.1, "LDA": -0.3, "HSE06": 0.3, "methods_agree_on_the_sign": "too close to tell"}, "the monoclinic phase's mean static permittivity": {"r²SCAN+rVV10": 0.5, "r²SCAN": 0.5, "PBEsol": 0.5, "LDA": 0.4, "HSE06": 0.6, "methods_agree_on_the_sign": "yes"}}, "r²SCAN+rVV10_structure_of_the_polar_phase": {"cell_A": [[10.555, 0.0, 0.0], [0.0, 10.135, 0.0], [0.0, 0.0, 10.181]], "fractional_positions": {"Gd": "0.9888 0.9937 0.9991", "Zr": "0.9838 0.9915 0.4996; 0.0156 0.7570 0.7481; 0.0140 0.7591 0.2497; 0.9851 0.4919 0.9998; 0.9844 0.4907 0.5005; 0.0167 0.2573 0.7476; 0.0163 0.2601 0.2508; 0.7649 0.9897 0.7485; 0.7647 0.9923 0.2514; 0.7364 0.7604 0.0039; 0.7348 0.7581 0.4995; 0.7653 0.4920 0.2490; 0.7319 0.2577 0.0019; 0.7348 0.2581 0.4993; 0.4849 0.9914 0.9991; 0.4844 0.9929 0.5000; 0.5129 0.7579 0.7475; 0.5152 0.7597 0.2495; 0.4843 0.4920 0.0008; 0.4844 0.4933 0.4995; 0.5157 0.2575 0.7517; 0.5142 0.2591 0.2511; 0.2647 0.9895 0.7506; 0.2655 0.9914 0.2495; 0.2356 0.7569 0.9987; 0.2335 0.7584 0.4982; 0.2662 0.4894 0.7498; 0.2654 0.4926 0.2514; 0.2337 0.2604 0.0031; 0.2357 0.2577 0.4993", "Nb": "0.7662 0.4904 0.7516", "O": "0.8621 0.8473 0.8684; 0.8838 0.8549 0.6226; 0.8657 0.8571 0.3762; 0.8753 0.8483 0.1297; 0.9300 0.5826 0.8111; 0.8124 0.5872 0.5780; 0.9315 0.5916 0.3232; 0.8158 0.5884 0.0673; 0.8587 0.3603 0.8706; 0.8833 0.3572 0.6257; 0.8646 0.3576 0.3749; 0.8840 0.3579 0.1236; 0.9274 0.0930 0.8045; 0.8129 0.0879 0.5638; 0.9340 0.0905 0.3183; 0.8080 0.0951 0.0762; 0.6159 0.8859 0.8736; 0.6336 0.8931 0.6233; 0.6152 0.8934 0.3749; 0.6321 0.8965 0.1243; 0.6866 0.6454 0.8131; 0.5652 0.6612 0.5674; 0.6838 0.6600 0.3193; 0.5682 0.6596 0.0686; 0.6182 0.3972 0.8722; 0.6407 0.3977 0.6294; 0.6152 0.3948 0.3765; 0.6324 0.3944 0.1254; 0.6799 0.1564 0.8228; 0.5657 0.1626 0.5706; 0.6812 0.1610 0.3207; 0.5611 0.1631 0.0682; 0.3674 0.8544 0.8737; 0.3841 0.8558 0.6240; 0.3653 0.8567 0.3743; 0.3867 0.8565 0.1235; 0.4340 0.5908 0.8202; 0.3159 0.5908 0.5700; 0.4337 0.5916 0.3203; 0.3183 0.5908 0.0705; 0.3672 0.3556 0.8743; 0.3874 0.3568 0.6241; 0.3658 0.3571 0.3748; 0.3827 0.3568 0.1253; 0.4329 0.0889 0.8181; 0.3161 0.0899 0.5699; 0.4338 0.0906 0.3207; 0.3154 0.0886 0.0685; 0.1233 0.8847 0.8669; 0.1333 0.8931 0.6219; 0.1145 0.8944 0.3740; 0.1410 0.8854 0.1286; 0.1802 0.6517 0.8205; 0.0648 0.6591 0.5682; 0.1821 0.6593 0.3201; 0.0629 0.6615 0.0660; 0.1146 0.3906 0.8752; 0.1356 0.3931 0.6246; 0.1158 0.3947 0.3761; 0.1340 0.4037 0.1256; 0.1801 0.1550 0.8239; 0.0661 0.1614 0.5677; 0.1849 0.1603 0.3209; 0.0712 0.1746 0.0770"}}, "run_times": ["one phase's search with PET-MAD, and its r²SCAN+rVV10 relaxations in our DFT code, 6 runs (96 atoms): 181 to 356 s each on 8 vCPUs (AMD EPYC).", "r²SCAN+rVV10 relaxations and responses to fields and strains, for 3 phases, in our DFT code (96 atoms): 2,775 s on 16 vCPUs (AMD EPYC).", "the phases relaxed again in r²SCAN, in our DFT code, with steps from PET-MAD (96 atoms): 202 s on 8 vCPUs (AMD EPYC).", "r²SCAN relaxations and responses to fields and strains, for 3 phases, in our DFT code (96 atoms): 1,708 s on 16 vCPUs (AMD EPYC).", "the phases relaxed again in PBEsol, in our DFT code, with steps from PET-MAD (96 atoms): 153 s on 8 vCPUs (AMD EPYC).", "PBEsol relaxations and responses to fields and strains, for 3 phases, in our DFT code (96 atoms): 1,084 s on 16 vCPUs (AMD EPYC).", "the phases relaxed again in LDA, in our DFT code, with steps from PET-MAD (96 atoms): 186 s on 8 vCPUs (AMD EPYC).", "LDA relaxations and responses to fields and strains, for 3 phases, in our DFT code (96 atoms): 1,386 s on 16 vCPUs (Intel Xeon).", "HSE06 relaxations and responses to fields and strains, for 3 phases, in our DFT code (96 atoms): 379 s on one H200."]}